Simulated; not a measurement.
{"formula": "KMnGa2(PO4)3·2H2O", "space_group": "C2/c", "property": "dielectric response", "method": {"name": "r²SCAN+U (U = 1.7 eV on Mn) finite displacements for the vibrations and the Born charges, by forces and Berry phases, and HSE06 perturbation theory for the electronic permittivity, at 0 K, in its magnetic order", "program": "dft", "known_error": "In our tests of this method on magnetic insulators in which HSE06 gave a value, most of them with a U, the electronic permittivity was typically 5% from the measured one (12 crystals, whose mean errors reached 10%), and the static one typically 7% (15, many measured at room temperature, whose mean errors reached 21%), but no tested crystal was molecular or hydrogen-bonded."}, "notes": ["Perturbation theory here doesn't take r²SCAN with spin, so the electronic permittivity is HSE06's, on the same structure.", "Harmonic stretches of bonds to H lie several per cent above the real ones.", "Any group that turns in the real crystal, and would add to the static permittivity, is held here in one orientation.", "The indices and the reflectance, at normal incidence, hold well below the gap and above the vibrations, and the polarisability is by Clausius and Mossotti's relation. A single permittivity is a mean over directions, and the single index and the reflectance follow from the mean electronic permittivity. The principal indices are listed lowest first, and the birefringence is their spread.", "Tensors have x along a and y in the plane of a and b, and a Born tensor is that of the atom at its site's listed position, with a row for each direction of the field. An element's sites are numbered in the structure's order.", "The listed frequencies are harmonic, at Γ and transverse, with each degenerate set given once. Stability away from Γ wasn't calculated.", "The remaining notes are on the crystal's structure and ground state.", "In our tests on oxides of divalent Mn or Ni, the gap in r²SCAN with a U was mostly too narrow, by up to 1.8 eV.", "r²SCAN+U can choose the wrong magnetic order, or give one to a crystal that really has none."], "caution": "The crystal's structure or ground state is in some doubt; see the notes after the results.", "structure": {"cell": {"a": 13.552, "b": 10.124, "c": 8.869, "beta": 107.56}, "sites": [["K", "4e", 0, 0.1382, 0.25], ["Mn", "4e", 0, 0.7829, 0.25], ["Ga", "8f", 0.1693, 0.4264, 0.5683], ["H", "8f", 0.144, 0.2661, 0.0576], ["H", "8f", 0.1504, 0.1175, 0.0126], ["P", "4e", 0, 0.4966, 0.25], ["P", "8f", 0.2125, 0.1261, 0.6802], ["O", "8f", 0.0591, 0.4036, 0.3833], ["O", "8f", 0.0704, 0.4065, 0.6955], ["O", "8f", 0.1046, 0.0964, 0.6877], ["O", "8f", 0.1027, 0.1918, 1.0015], ["O", "8f", 0.204, 0.4081, 0.1607], ["O", "8f", 0.2299, 0.0432, 0.5447], ["O", "8f", 0.2341, 0.2732, 0.6591]], "relaxed_in": "r²SCAN+U (U = 1.7 eV on Mn)", "starting_structure": "a measured one from the Crystallography Open Database"}, "values": {"static_permittivity": 8.54, "electronic_permittivity": 2.5, "ionic_permittivity": 6.04, "refractive_index": 1.58, "principal_refractive_indices": [1.569, 1.587, 1.589], "birefringence": 0.02, "reflectance_below_the_gap": 0.051, "electronic_polarisability_Å3_per_formula_unit": 23.1, "static_permittivity_tensor": [[9.65, 0, 1.24], [0, 5.92, 0], [1.24, 0, 10.1]], "electronic_permittivity_tensor": [[2.51, 0, -0.02], [0, 2.52, 0], [-0.02, 0, 2.47]], "born_charges_e": [{"site": "K", "mean": 1.25, "tensor": [[1.25, 0, -0.02], [0, 1.34, 0], [-0.02, 0, 1.16]]}, {"site": "Mn", "mean": 2.3, "tensor": [[2.55, 0, -0.04], [0, 2.26, 0], [-0.02, 0, 2.08]]}, {"site": "Ga", "mean": 3.19, "tensor": [[3.32, 0.17, -0.38], [-0.35, 2.95, -0.1], [-0.36, 0.1, 3.3]]}, {"site": "H1", "mean": 0.58, "tensor": [[0.34, 0.2, 0.11], [0.18, 0.82, 0.31], [0.12, 0.41, 0.58]]}, {"site": "H2", "mean": 0.56, "tensor": [[0.43, -0.26, -0.04], [-0.31, 0.85, -0.1], [0.01, -0.17, 0.38]]}, {"site": "P1", "mean": 3.42, "tensor": [[3.39, 0, 0.3], [0, 3.26, 0], [0.03, 0, 3.62]]}, {"site": "P2", "mean": 3.49, "tensor": [[3.51, -0.39, -0.07], [-0.3, 3.48, -0.31], [-0.08, -0.12, 3.5]]}, {"site": "O1", "mean": -1.68, "tensor": [[-1.43, 0.26, -0.59], [0.26, -1.33, 0.52], [-0.55, 0.56, -2.28]]}, {"site": "O2", "mean": -1.71, "tensor": [[-2.13, 0.34, 0.55], [0.25, -1.66, -0.08], [0.58, -0.19, -1.33]]}, {"site": "O3", "mean": -1.62, "tensor": [[-2.5, 0.13, 0.2], [0.19, -1.26, -0.01], [0.24, -0.02, -1.09]]}, {"site": "O4", "mean": -1.08, "tensor": [[-0.81, 0.06, -0.09], [0.09, -1.21, -0.06], [-0.11, -0.06, -1.22]]}, {"site": "O5", "mean": -1.78, "tensor": [[-1.42, 0.26, -0.51], [0.32, -1.74, 0.6], [-0.5, 0.41, -2.19]]}, {"site": "O6", "mean": -1.73, "tensor": [[-1.75, 0.17, 0.67], [0.2, -1.54, -0.43], [0.6, -0.46, -1.9]]}, {"site": "O7", "mean": -1.71, "tensor": [[-1.15, 0.14, 0.02], [-0.02, -2.8, 0.45], [0.06, 0.53, -1.19]]}], "infrared_active_frequencies_cm-1": [40, 69, 97, 102, 111, 111, 120, 124, 150, 151, 157, 161, 171, 175, 195, 201, 212, 219, 220, 225, 232, 233, 249, 265, 272, 289, 310, 320, 325, 328, 363, 396, 416, 425, 440, 445, 492, 501, 516, 520, 538, 539, 549, 557, 565, 592, 598, 659, 660, 700, 736, 749, 775, 785, 960, 977, 993, 1005, 1010, 1022, 1048, 1071, 1105, 1132, 1149, 1154, 1654, 1654, 3450, 3457, 3523, 3530], "permittivity_that_each_adds": [1.95, 0.53, 0.09, 0.05, 0.02, 0.27, 0.02, 0.09, 0.03, 0.0, 0.1, 0.0, 0.32, 0.05, 0.06, 0.09, 0.02, 0.03, 0.25, 0.45, 0.02, 0.18, 0.08, 0.01, 0.03, 0.01, 0.0, 0.0, 0.14, 0.03, 0.01, 0.06, 0.0, 0.03, 0.1, 0.12, 0.01, 0.0, 0.01, 0.06, 0.0, 0.01, 0.01, 0.01, 0.0, 0.07, 0.0, 0.01, 0.05, 0.02, 0.0, 0.04, 0.0, 0.0, 0.06, 0.03, 0.02, 0.05, 0.08, 0.02, 0.06, 0.07, 0.05, 0.01, 0.0, 0.0, 0.0, 0.0, 0.01, 0.0, 0.01, 0.0], "other_optical_frequencies_cm-1": [36, 70, 72, 86, 90, 98, 104, 109, 118, 126, 143, 146, 152, 152, 162, 170, 176, 176, 185, 194, 199, 202, 208, 223, 238, 247, 260, 275, 284, 299, 316, 336, 358, 408, 411, 427, 431, 448, 459, 496, 500, 510, 515, 543, 549, 550, 564, 576, 588, 603, 664, 686, 687, 751, 760, 779, 786, 966, 982, 1001, 1002, 1009, 1039, 1040, 1053, 1071, 1105, 1146, 1148, 1663, 1664, 3447, 3450, 3520, 3524], "highest_polar_longitudinal_frequency_cm-1": 3546}, "ground_state": {"method": "r²SCAN+U", "program": "dft", "energy_above_hull_meV_per_atom": 0, "magnetic_order": "ferromagnetic", "kind_of_order_is_decided_in_this_method": false}, "notes_on_the_results": {"notes": ["Of the 6.04 that the ions add to the mean permittivity, 1.95 comes from the vibration at 40 cm⁻¹ (kinetic energy 92% K) and 0.53 from that at 69 cm⁻¹ (74% K and 17% O). The polar vibrations' mean frequency, weighted by what each adds and taken over inverse squares, is 65 cm⁻¹.", "The lowest optical vibration's kinetic energy is 97% K, and the highest one's 93% H.", "The structure's symmetry forbids piezoelectricity.", "For comparison, the crystal was relaxed again and calculated wholly in PBEsol, with a U of 3.9 eV on Mn. Its volume there is the same. Its gap on the k-mesh is then 3.46 eV. That gives a mean electronic permittivity of 2.73 and a static one of 9.02, with the lowest vibration at 38 cm⁻¹. That relaxation, and any run in PBEsol with phonons or Berry phases, count in this record's times, but not in its values.", "The remaining notes are on the crystal's structure and ground state.", "The magnetic order is undecided, since the lowest states are too close to rank with confidence.", "The gap depends on the order: in r²SCAN+U and on the same k-points, another state, with opposed spins and no net moment, has a gap that is 0.07 eV wider."]}, "run_times": {"this_property": ["r²SCAN+U finite-difference Γ-point phonons with their ground state (50 atoms, 18 k-points, spin-polarised): 51 min on 16 vCPUs (Intel Xeon).", "r²SCAN+U single point with Berry-phase polarisation, 76 runs (50 atoms, 3×3×3 k-mesh, spin-polarised): 25 to 75 s each on 16 vCPUs (Intel Xeon), summing to 61 min.", "HSE06 single point (50 atoms, 9 k-points, spin-polarised): 1.7 min on 16 vCPUs (Intel Xeon).", "HSE06 DFPT permittivity and Born charges with their ground state (50 atoms, 9 k-points, further k-points of its own for the field's response, spin-polarised): 13 min on 32 vCPUs (Intel Xeon).", "PBEsol+U single point, 2 runs (50 atoms, spin-polarised): 14 s (18 k-points) and 56 s (72 k-points) on 16 vCPUs (Intel Xeon).", "PBEsol+U relaxation (50 atoms, 18 k-points, spin-polarised, 8 steps): 40 s on 16 vCPUs (Intel Xeon).", "PBEsol+U single point with band energies, 2 runs (50 atoms, 72 k-points, spin-polarised): 35 s (bands at 5 k-points) and 2.2 min (bands at 69 k-points) on 16 vCPUs (Intel Xeon).", "PBEsol+U DFPT Γ-point phonons, permittivity and Born charges with their ground state (50 atoms, 18 k-points, further k-points of its own for the field's response, spin-polarised): 11 min on 16 vCPUs (Intel Xeon).", "Together these used 41 vCPU-hours."]}}